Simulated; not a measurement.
{"formula": "La3InGe", "space_group": "Fmmm", "property": "plasma frequency and Fermi velocity", "method": {"name": "r²SCAN", "program": "The DFT code and BoltzTraP2 26.3.1", "known_error": "In our tests on 28 metals, its plasma frequencies missed the measured ones by 13% in the median and were mostly too high, most of all in the magnets Fe and FeSn, at 1.7 and 2.6 times the measured."}, "notes": ["BoltzTraP2 interpolated the bands from 320 irreducible k-points. The sums over the Fermi surface are at 300 K, without spin–orbit coupling. The plasma frequency is Drude's, unscreened. All electrons are taken to have one mean free path λ, which isn't calculated. Correlations that make electrons heavier are left out.", "These are the figures of the magnetic order that is given, and can change much with that order."], "caution": "The crystal's structure or ground state is in some doubt; see the notes after the results.", "values": {"plasma_frequency_eV": 2.25, "rms_fermi_velocity_1e5_m_per_s": 2.95, "resistivity_times_mean_free_path_1e-16_ohm_m2": 31.9, "lowest_plasma_frequency_eV": 1.68, "highest_plasma_frequency_eV": 3.01, "resistivity_times_mean_free_path_along_best_axis_1e-16_ohm_m2": 20.8, "resistivity_times_mean_free_path_along_worst_axis_1e-16_ohm_m2": 47.3, "spin_polarisation_of_current_percent": 3}, "structure": {"cell": {"a": 7.388, "b": 9.794, "c": 16.71}, "sites": [["La", "8i", 0, 0, 0.1942], ["La", "16m", 0, 0.1981, 0.4004], ["In", "8g", 0.1949, 0, 0], ["Ge", "8f", 0.25, 0.25, 0.25]], "relaxed_in": "r²SCAN", "starting_structure": "a calculated one from the Alexandria database"}, "ground_state": {"method": "r²SCAN", "program": "dft", "energy_above_hull_meV_per_atom": 49, "magnetic_order": "ferromagnetic", "kind_of_order_is_decided_in_this_method": false}, "notes_on_the_results": {"notes": ["The plasma frequency is 3.01 eV along a, 1.82 along c and 1.68 along b, with a root mean square of 2.25.", "The resistivity times λ is 20.8 × 10⁻¹⁶ Ω m² along a, 40.1 along c and 47.3 along b, with a harmonic mean of 31.9.", "The mean plasma frequency is 1.61 eV for the majority spin and 1.57 eV for the minority spin, which add in squares. In these sums the two spins have 0.45 and 0.22 states per eV and atom, with root-mean-square velocities of 2.59 and 3.57 × 10⁵ m/s. With one relaxation time, the current's spin polarisation is 3%, in favour of the majority spin.", "The remaining notes are on the crystal's structure and ground state.", "Another structure of this formula, one from the Materials Project in space group Fmm2, lies 41 meV per atom below the crystal.", "The magnetic order is undecided, since the lowest states are too close to rank with confidence. DFT often gives a metal weak moments that the real one lacks, so this one's may not be real."]}, "run_times": {"this_property": ["r²SCAN single point with band energies, 5 runs (10 atoms, 300 k-points, spin-polarised): from 42 s (bands at 56 k-points) to 1.7 min (bands at 320 k-points) on 16 vCPUs, summing to 6.0 min.", "BoltzTraP2, band interpolation and Boltzmann transport, 3 runs (10 atoms): from 3 s (14 bands, 129 irreducible k-points) to 4 s (14 bands, 320 irreducible k-points) on 4 vCPUs (AMD EPYC), summing to 11 s.", "Together these used 97 vCPU-minutes."]}}